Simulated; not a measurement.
{"formula": "BaTiTeO6", "space_group": "P-31c", "property": "relaxed structure and formation energy", "method": {"name": "r²SCAN", "program": "dft", "known_error": "On oxides and halides in our tests, it missed measured formation enthalpies by 0.07 eV per atom and volumes by 1% on average. Its competing phases and elements may have used any of our builds. Put on one zero, their energies agreed within 0.13 meV per atom in nine of ten, but about one magnetic run in fifty ended in another state."}, "notes": ["A learned potential took the relaxation's first steps, and DFT finished it. No distortion of lower symmetry was looked for, except any that an order of spins or orbitals brings, so the crystal may be unstable against one.", "The values with spin–orbit coupling rest on a further run, with no atom moved. All the others leave it out.", "The hull is built from a list of measured and predicted phases of these elements, in the same method. Most of those were relaxed by a learned potential and then loosely by DFT, which in a few left the potential's cell as it was.", "In our tests the cohesive energies of 22 transition metals missed by 0.4 eV per atom on average, and a compound carries its elements' errors in proportion.", "Our list of phases has no other structure of this formula, so none was compared.", "In a wide-gap oxide of Ti, V, Nb, Ta, Mo or W, the gap in r²SCAN is typically 0 to 15% below the measured edge of absorption, by our tests."], "values": {"formation_energy_eV_per_atom": -2.453, "energy_above_hull_meV_per_atom": 0, "cohesive_energy_eV_per_atom": 5.35, "band_gap_eV": 3.05, "gap_is_direct": true, "least_direct_gap_eV": 3.05, "density_g_per_cm3": 4.98, "volume_Å3_per_atom": 15.14, "magnetic_order": "none", "formation_energy_with_spin_orbit_eV_per_atom": -2.445, "band_gap_with_spin_orbit_eV": 3.05, "least_direct_gap_with_spin_orbit_eV": 3.05, "dimensions_of_bonding": 3, "is_polar": false, "nearest_neighbours_Å": {"Te–O": 1.93, "Ti–O": 1.97, "Ba–O": 2.71}, "neighbours": {"Ba": "6 O at 2.71 Å [BaO₆ octahedron, angles 82 to 98°; 6 more O at 3.65 Å]", "Ti": "6 O at 1.97 Å [TiO₆ octahedron, angles 78 to 100°]", "Te": "6 O at 1.93 Å [TeO₆ octahedron, angles 79 to 100°]", "O": "1 Te at 1.93 Å, 1 Ti at 1.97 Å (Te–O–Ti 101°) and 1 Ba at 2.71 Å"}, "lowest_mixture_of_other_formulas": [{"formula": "BaTeO4", "space_group": "Pbcn", "share_of_atoms": 0.667, "formation_energy_eV_per_atom": -1.948, "structure_is_from": "the Materials Project"}, {"formula": "TiO2", "space_group": "I4_1/amd", "share_of_atoms": 0.333, "formation_energy_eV_per_atom": -3.326, "structure_is_from": "the Materials Project"}], "energy_above_that_mixture_meV_per_atom": -45}, "structure": {"cell": {"a": 5.233, "c": 11.494}, "sites": [["Ba", "2b", 0, 0, 0], ["Ti", "2c", "1/3", "2/3", 0.25], ["Te", "2d", "2/3", "1/3", 0.25], ["O", "12i", 0.0058, 0.3938, 0.6548]], "relaxed_in": "r²SCAN", "before_relaxation": {"source": "a calculated one from the Alexandria database", "space_group": "P-31c", "cell": {"a": 5.299, "c": 11.596}, "sites": [["Ba", "2b", 0, 0, 0], ["Ti", "2c", "1/3", "2/3", 0.25], ["Te", "2d", "2/3", "1/3", 0.25], ["O", "12i", 0.0045, 0.3944, 0.6543]]}}, "notes_on_the_results": {"notes": ["Through its 6 O, Ba shares corners with 6 Ti and 6 Te. Through its 6 O, Ti shares edges with 3 Te, and corners with 6 Ba. Through its 6 O, Te shares edges with 3 Ti, and corners with 6 Ba.", "The formation energy is relative to bcc Ba, ω-Ti (lower in r²SCAN than its usual form), trigonal Te and O₂ molecules.", "The TiO₂ in the mixture lies 14 meV per atom below its usual form, which is in space group P4_2/mnm (COD 9001681).", "The relaxed crystal is itself among the listed phases, one from Alexandria.", "No moments survive from a start with parallel spins.", "The band gap is direct, at Γ."]}, "run_times": {"relaxation_and_ground_state": ["The learned potential PET-MAD, first guess at the structure, which DFT may not use (18 atoms): 13 s on 4 vCPUs (AMD EPYC).", "r²SCAN single point, 3 runs (18 atoms): from 7 s (32 k-points) to 19 s (196 k-points) on 4 vCPUs (AMD EPYC), summing to 40 s.", "r²SCAN relaxation (18 atoms, 48 k-points, 5 steps): 15 s on 4 vCPUs (AMD EPYC).", "r²SCAN single point with band energies, 2 runs (18 atoms, 48 k-points): 12 s (bands at 9 k-points) and 16 s (bands at 35 k-points) on 4 vCPUs (AMD EPYC).", "r²SCAN+SOC single point with band energies (18 atoms, 32 k-points, bands at 8 k-points): 10 s on 16 vCPUs (AMD EPYC).", "Together these used 9.1 vCPU-minutes."]}}